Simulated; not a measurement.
{"material": "amorphous Sr₀.₉Zn₀.₁O₀.₈₆N₀.₁ on monolayer WS₂", "family": "amorphous insulators on monolayer channels", "design": {"channel": "WS2", "host": "Sr", "guest": "Zn", "share": 0.1, "nitrogen": 0.1}, "what": "one periodic stack of partly crystallised Sr₀.₉Zn₀.₁O₀.₈₆N₀.₁ and monolayer WS₂, with two interfaces", "formula": "Sr53W12Zn6H8N6O54S24", "method": "A stack is periodic, with one perfect trigonal prismatic sheet of 12 formula units between the two faces of a film of the insulator. The film was melted and quenched alone by the learned potential PET-MAD, with every mass set to 25 u, and four hydrogens on each face, which extra anions balance (two H₂O in an oxide). Restraints kept it within 21 Å, the anions apart, and each hydrogen on an anion near its face. That potential, with D3's dispersion, laid the sheet on the film and set the stack's height. Then r²SCAN+rVV10 relaxed its atoms for up to about eight steps at Γ, and r²SCAN at one other k-point lined up the sheet and the film's middle by the potentials at their atoms. The insulator's edges are medians over 6 cells of the glass alone, which PET-MAD quenched and r²SCAN relaxed. They are from PBE0 with 1/ε∞ of exact exchange, in one snapshot of PET-MAD's zero-point and 300 K vibrations. The sheet is cut from the 2H crystal, as r²SCAN+rVV10 relaxes that. Its edges are the free sheet's in HSE06, each moved as spin–orbit coupling moves r²SCAN's. The code is our DFT code, but for the crystal, the spin–orbit shifts and the glass's ε∞, which are VASP's.", "check_against_measurements": {"summary": "This method failed its check, against 20 barriers for holes by photoemission on MoS₂ and WS₂ of one or more layers. A change of insulator was 1.31 eV off (root mean square), where 0.5 was allowed and predicting no change gives 1.28. The values were 1.0 eV off, and the worst, one each of TiO₂ and ZnO, 2.5 eV. Three changes of channel on silica were 0.95 eV off, against 0.57. Six conduction edges by internal photoemission were from 0.4 eV too low to 1.4 eV too high. These figures are from before hydrogen was tethered to the anions in the melt. The channel's gap, which the barrier for electrons subtracts, is unchecked, as are the density, the permittivity and the bonds.", "properties": {}}, "caveats": ["The barriers rest on the dipoles of the film's faces, which the potential and the assumed amount of hydrogen set, and the standard errors leave that out. The potential feels no long-range field, and nothing keeps a film unpolarised. So a stack's barriers are for the film's middle, between faces whose own can differ by 2 eV. An insulator that is grown on a sheet may meet it quite differently, and its screening of the sheet's gap isn't included.", "A stack has a gap if r²SCAN gives it over 0.3 eV at its one k-point. The others are averaged in, and the mean is unsound if they are the majority.", "By our own rule, a cell is partly crystallised if its cations' strongest Bragg peak is over half a perfect crystal's. Glassy ones have 0.15 to 0.4 of it, and some lie between.", "The hybrid's gaps of these glasses can miss those of real films by about 2 eV either way. Silica's is 9.9 eV against a measured 8.9 (Afanas'ev and Stesmans, 2000).", "The quick quench leaves defects in some films, such as molecules of water, or silicon with under four anions."], "this_stack": {"electron_barrier_ev": null, "hole_barrier_ev": null, "r2scan_gap_at_one_k_point_ev": 0.04}, "mean_of_all_stacks": {"electron_barrier_ev": null, "hole_barrier_ev": null, "percent_with_a_gap": 6.25}, "partly_crystallised": true, "strongest_bragg_peak_of_the_cations": 0.744, "closest_pair_across_without_hydrogen": {"atoms": "S–O", "angstrom": 2.41}, "hydrogens_on_no_anion": 0, "quench_ps": 15.3, "structure_from_learned_potential": {"lattice_angstrom": [[10.97, 0.0, 0.0], [-5.485, 9.5, 0.0], [0.0, 0.0, 27.509]], "sites_fractional": [["W", 0.182, 0.655, 0.0412], ["S", 0.8482, 0.3218, 0.9846], ["S", 0.8479, 0.3209, 0.0981], ["W", 0.3478, 0.9879, 0.0416], ["S", 0.0145, 0.6542, 0.9854], ["S", 0.0155, 0.6546, 0.0981], ["W", 0.1786, 0.1527, 0.0414], ["S", 0.8484, 0.8217, 0.9854], ["S", 0.849, 0.8224, 0.0987], ["W", 0.3486, 0.4885, 0.0409], ["S", 0.0145, 0.1544, 0.9841], ["S", 0.0155, 0.1554, 0.0993], ["W", 0.5151, 0.8216, 0.0415], ["S", 0.1797, 0.4866, 0.9848], ["S", 0.1814, 0.4869, 0.0968], ["W", 0.5157, 0.321, 0.0419], ["S", 0.1809, 0.9873, 0.9845], ["S", 0.1812, 0.9883, 0.0986], ["W", 0.6812, 0.6546, 0.0423], ["S", 0.348, 0.32, 0.9847], ["S", 0.3464, 0.3194, 0.0965], ["W", 0.8489, 0.9893, 0.0416], ["S", 0.5163, 0.6555, 0.9848], ["S", 0.5136, 0.6542, 0.0984], ["W", 0.6812, 0.1538, 0.0417], ["S", 0.3483, 0.8215, 0.9843], ["S", 0.3479, 0.821, 0.0981], ["W", 0.8473, 0.4877, 0.0418], ["S", 0.5157, 0.1547, 0.9856], ["S", 0.5143, 0.1541, 0.0988], ["W", 0.0156, 0.8217, 0.0418], ["S", 0.6802, 0.4878, 0.9857], ["S", 0.6814, 0.4882, 0.099], ["W", 0.0137, 0.3187, 0.0413], ["S", 0.6818, 0.9881, 0.9845], ["S", 0.6817, 0.9878, 0.0986], ["Sr", 0.4482, 0.9519, 0.7391], ["Sr", 0.1798, 0.7921, 0.8044], ["Sr", 0.5818, 0.6885, 0.7656], ["O", 0.9695, 0.3336, 0.2797], ["Sr", 0.2201, 0.8368, 0.62], ["O", 0.1517, 0.0239, 0.6331], ["O", 0.66, 0.7898, 0.8435], ["Sr", 0.087, 0.8879, 0.3356], ["Sr", 0.1916, 0.1083, 0.546], ["N", 0.5684, 0.4394, 0.692], ["O", 0.9308, 0.9382, 0.5293], ["Sr", 0.588, 0.255, 0.3693], ["O", 0.9627, 0.2691, 0.8389], ["O", 0.7451, 0.5646, 0.4987], ["O", 0.6404, 0.6733, 0.6016], ["O", 0.1501, 0.6259, 0.8693], ["O", 0.1782, 0.9987, 0.8433], ["Sr", 0.4157, 0.898, 0.3344], ["Sr", 0.7142, 0.4726, 0.5796], ["O", 0.605, 0.8686, 0.7106], ["Sr", 0.3419, 0.7363, 0.5131], ["O", 0.7789, 0.2896, 0.5838], ["O", 0.5276, 0.4443, 0.3906], ["O", 0.3622, 0.7029, 0.7821], ["Zn", 0.1963, 0.6354, 0.3938], ["Sr", 0.2091, 0.1856, 0.7967], ["O", 0.6024, 0.9284, 0.5354], ["O", 0.4619, 0.9665, 0.2421], ["O", 0.4503, 0.2915, 0.5687], ["O", 0.1669, 0.7082, 0.3324], ["Sr", 0.5829, 0.5259, 0.8756], ["Sr", 0.8607, 0.1208, 0.5515], ["Sr", 0.0621, 0.1659, 0.2625], ["Sr", 0.2902, 0.9873, 0.4422], ["Sr", 0.039, 0.4729, 0.5884], ["O", 0.5966, 0.6072, 0.2163], ["Sr", 0.5706, 0.5009, 0.2957], ["Sr", 0.4913, 0.3728, 0.4778], ["Sr", 0.5311, 0.7771, 0.2252], ["Sr", 0.7247, 0.0453, 0.8156], ["O", 0.4177, 0.555, 0.5015], ["Sr", 0.6345, 0.9951, 0.4405], ["Sr", 0.3528, 0.426, 0.1971], ["N", 0.1981, 0.4626, 0.3913], ["Sr", 0.9715, 0.0044, 0.4409], ["Sr", 0.755, 0.8883, 0.3331], ["O", 0.3053, 0.3535, 0.2828], ["O", 0.1788, 0.7923, 0.7101], ["Sr", 0.9147, 0.8539, 0.8427], ["O", 0.0396, 0.8287, 0.4273], ["Sr", 0.8815, 0.476, 0.8399], ["Zn", 0.082, 0.2093, 0.643], ["Sr", 0.2418, 0.6025, 0.7045], ["O", 0.1217, 0.2893, 0.5737], ["Sr", 0.0871, 0.9566, 0.7169], ["Sr", 0.4167, 0.1103, 0.879], ["Sr", 0.8486, 0.7356, 0.2221], ["Sr", 0.211, 0.7887, 0.206], ["O", 0.107, 0.2662, 0.1834], ["O", 0.0335, 0.4892, 0.7558], ["Sr", 0.5523, 0.8392, 0.6227], ["O", 0.0095, 0.0828, 0.3525], ["O", 0.2306, 0.1896, 0.4608], ["O", 0.4125, 0.432, 0.7886], ["Sr", 0.2413, 0.5328, 0.299], ["N", 0.1489, 0.9772, 0.2401], ["Sr", 0.7142, 0.1686, 0.2676], ["O", 0.2687, 0.9218, 0.532], ["O", 0.4758, 0.0219, 0.6401], ["Sr", 0.4662, 0.6298, 0.4034], ["N", 0.1991, 0.3348, 0.6955], ["O", 0.7128, 0.823, 0.4242], ["Zn", 0.7902, 0.3146, 0.4565], ["Sr", 0.3926, 0.1915, 0.6539], ["Sr", 0.7137, 0.1728, 0.661], ["Zn", 0.3843, 0.4009, 0.7166], ["Sr", 0.9205, 0.6063, 0.7122], ["O", 0.6115, 0.3344, 0.8523], ["O", 0.9253, 0.6851, 0.7917], ["Sr", 0.9412, 0.2712, 0.3699], ["O", 0.9323, 0.025, 0.7686], ["Sr", 0.9066, 0.8555, 0.6115], ["O", 0.35, 0.5003, 0.8871], ["O", 0.5832, 0.193, 0.4639], ["O", 0.4816, 0.9757, 0.8346], ["Sr", 0.4422, 0.7666, 0.873], ["Sr", 0.2697, 0.2609, 0.3688], ["O", 0.7933, 0.9743, 0.2394], ["Sr", 0.21, 0.4803, 0.8163], ["Sr", 0.7954, 0.6242, 0.4069], ["O", 0.8824, 0.1997, 0.4634], ["O", 0.9605, 0.651, 0.6087], ["Sr", 0.0065, 0.7163, 0.5069], ["O", 0.3402, 0.1211, 0.7426], ["O", 0.8255, 0.7738, 0.6954], ["O", 0.3363, 0.0683, 0.3599], ["O", 0.7057, 0.1867, 0.7488], ["Zn", 0.8094, 0.9483, 0.7049], ["O", 0.8364, 0.4208, 0.3984], ["O", 0.8416, 0.6395, 0.8903], ["O", 0.4959, 0.7245, 0.315], ["O", 0.2796, 0.6093, 0.2127], ["O", 0.3043, 0.657, 0.6143], ["O", 0.099, 0.5581, 0.5113], ["Sr", 0.96, 0.251, 0.7391], ["Sr", 0.0282, 0.4307, 0.1956], ["N", 0.879, 0.0808, 0.6502], ["Sr", 0.5275, 0.1087, 0.5493], ["O", 0.3745, 0.8084, 0.4245], ["Sr", 0.3745, 0.474, 0.5891], ["Zn", 0.66, 0.6179, 0.6656], ["Sr", 0.1534, 0.3829, 0.4777], ["Sr", 0.5708, 0.3056, 0.7677], ["O", 0.6757, 0.076, 0.3513], ["O", 0.6685, 0.3445, 0.2901], ["N", 0.8295, 0.7089, 0.3152], ["O", 0.9822, 0.6171, 0.2209], ["Sr", 0.6762, 0.7443, 0.5122], ["Sr", 0.9139, 0.5288, 0.3036], ["H", 0.1513, 0.0207, 0.2068], ["H", 0.8265, 0.0099, 0.2071], ["H", 0.4369, 0.0384, 0.2373], ["H", 0.2392, 0.0562, 0.2556], ["H", 0.3016, 0.4799, 0.9177], ["H", 0.9789, 0.251, 0.8719], ["H", 0.1304, 0.6285, 0.9033], ["H", 0.8678, 0.6506, 0.9239]]}, "structure_after_r2scan": {"lattice_angstrom": [[10.97, 0.0, 0.0], [-5.485, 9.5, 0.0], [0.0, 0.0, 27.509]], "sites_fractional": [["W", 0.1922, 0.6449, 0.0428], ["S", 0.8547, 0.3068, 0.9867], ["S", 0.8545, 0.3062, 0.1001], ["W", 0.3563, 0.9715, 0.0436], ["S", 0.0226, 0.6407, 0.9867], ["S", 0.0243, 0.641, 0.1002], ["W", 0.1813, 0.1367, 0.0436], ["S", 0.8558, 0.8097, 0.9877], ["S", 0.8569, 0.8094, 0.1009], ["W", 0.3563, 0.4741, 0.0432], ["S", 0.0219, 0.1402, 0.9845], ["S", 0.025, 0.1449, 0.1031], ["W", 0.5215, 0.8103, 0.0436], ["S", 0.1869, 0.4724, 0.9873], ["S", 0.1882, 0.4737, 0.0989], ["W", 0.528, 0.3092, 0.0439], ["S", 0.1893, 0.9735, 0.9864], ["S", 0.1895, 0.9732, 0.1009], ["W", 0.6906, 0.6383, 0.0443], ["S", 0.3555, 0.3044, 0.9872], ["S", 0.3548, 0.3033, 0.0989], ["W", 0.8598, 0.9802, 0.0438], ["S", 0.5253, 0.6426, 0.9873], ["S", 0.523, 0.642, 0.1001], ["W", 0.6883, 0.1375, 0.0437], ["S", 0.3569, 0.8088, 0.9849], ["S", 0.3556, 0.8075, 0.1016], ["W", 0.8531, 0.4749, 0.0436], ["S", 0.5232, 0.1401, 0.9871], ["S", 0.5224, 0.1392, 0.1009], ["W", 0.0237, 0.8077, 0.0436], ["S", 0.6882, 0.4737, 0.9862], ["S", 0.6898, 0.4744, 0.1023], ["W", 0.0205, 0.3007, 0.0435], ["S", 0.6901, 0.974, 0.9862], ["S", 0.6895, 0.9736, 0.1015], ["Sr", 0.4475, 0.9594, 0.7387], ["Sr", 0.1776, 0.7912, 0.8031], ["Sr", 0.5832, 0.6941, 0.764], ["O", 0.9679, 0.3379, 0.2786], ["Sr", 0.2176, 0.8427, 0.6196], ["O", 0.148, 0.0343, 0.6325], ["O", 0.6612, 0.7926, 0.8424], ["Sr", 0.0841, 0.8903, 0.3364], ["Sr", 0.1886, 0.1132, 0.5448], ["N", 0.5708, 0.4442, 0.6923], ["O", 0.9281, 0.9412, 0.5282], ["Sr", 0.5843, 0.2575, 0.3692], ["O", 0.9596, 0.2767, 0.839], ["O", 0.7413, 0.5692, 0.4978], ["O", 0.6366, 0.6786, 0.6004], ["O", 0.1507, 0.6294, 0.8695], ["O", 0.1805, 0.9984, 0.8437], ["Sr", 0.4142, 0.9018, 0.3349], ["Sr", 0.7114, 0.477, 0.5791], ["O", 0.6047, 0.8776, 0.7108], ["Sr", 0.3385, 0.7407, 0.5134], ["O", 0.7749, 0.2931, 0.5828], ["O", 0.524, 0.4474, 0.389], ["O", 0.3617, 0.7061, 0.7821], ["Zn", 0.1937, 0.6438, 0.3937], ["Sr", 0.2101, 0.1872, 0.7979], ["O", 0.5994, 0.9335, 0.5341], ["O", 0.4582, 0.9684, 0.2429], ["O", 0.4471, 0.2965, 0.5676], ["O", 0.165, 0.7114, 0.3302], ["Sr", 0.5831, 0.5306, 0.8731], ["Sr", 0.8583, 0.126, 0.5509], ["Sr", 0.0562, 0.1666, 0.2622], ["Sr", 0.2874, 0.992, 0.4424], ["Sr", 0.0368, 0.4769, 0.5886], ["O", 0.5932, 0.6097, 0.2148], ["Sr", 0.5656, 0.5019, 0.295], ["Sr", 0.4875, 0.3764, 0.4775], ["Sr", 0.5284, 0.7805, 0.2265], ["Sr", 0.7296, 0.0522, 0.8123], ["O", 0.4137, 0.5592, 0.4993], ["Sr", 0.6311, 0.999, 0.441], ["Sr", 0.3483, 0.4282, 0.196], ["N", 0.1942, 0.4682, 0.39], ["Sr", 0.9678, 0.008, 0.4406], ["Sr", 0.7509, 0.8928, 0.3337], ["O", 0.3004, 0.3556, 0.2806], ["O", 0.1775, 0.798, 0.7096], ["Sr", 0.9148, 0.8553, 0.8428], ["O", 0.0357, 0.8319, 0.4263], ["Sr", 0.8798, 0.4766, 0.8384], ["Zn", 0.0819, 0.2071, 0.6408], ["Sr", 0.2431, 0.6105, 0.7038], ["O", 0.1191, 0.2955, 0.5702], ["Sr", 0.0847, 0.9599, 0.7166], ["Sr", 0.4198, 0.1128, 0.8785], ["Sr", 0.8469, 0.7408, 0.2221], ["Sr", 0.2077, 0.7914, 0.2097], ["O", 0.0989, 0.2622, 0.1807], ["O", 0.0362, 0.4968, 0.756], ["Sr", 0.5512, 0.8469, 0.6222], ["O", 0.0064, 0.0855, 0.3512], ["O", 0.228, 0.1928, 0.4589], ["O", 0.4114, 0.4352, 0.7888], ["Sr", 0.2387, 0.5355, 0.2991], ["N", 0.1384, 0.9766, 0.2401], ["Sr", 0.7109, 0.1709, 0.2663], ["O", 0.2649, 0.9266, 0.5316], ["O", 0.4737, 0.0278, 0.6393], ["Sr", 0.4639, 0.633, 0.4038], ["N", 0.2013, 0.3472, 0.6913], ["O", 0.7095, 0.8269, 0.4232], ["Zn", 0.7871, 0.3196, 0.4563], ["Sr", 0.3914, 0.1979, 0.6531], ["Sr", 0.7128, 0.1793, 0.6606], ["Zn", 0.384, 0.4079, 0.716], ["Sr", 0.9166, 0.6105, 0.712], ["O", 0.6093, 0.3366, 0.8524], ["O", 0.9235, 0.6877, 0.7919], ["Sr", 0.9358, 0.2732, 0.3699], ["O", 0.9388, 0.0359, 0.7682], ["Sr", 0.9024, 0.8599, 0.6111], ["O", 0.3528, 0.505, 0.8878], ["O", 0.5792, 0.1968, 0.4625], ["O", 0.4857, 0.982, 0.8331], ["Sr", 0.4433, 0.7708, 0.8697], ["Sr", 0.2667, 0.2622, 0.3681], ["O", 0.7889, 0.9762, 0.2394], ["Sr", 0.2098, 0.4833, 0.8162], ["Sr", 0.7919, 0.6255, 0.408], ["O", 0.8786, 0.2027, 0.4614], ["O", 0.9581, 0.6568, 0.6075], ["Sr", 0.0037, 0.7217, 0.5075], ["O", 0.3378, 0.1254, 0.742], ["O", 0.8227, 0.7786, 0.6955], ["O", 0.3319, 0.0699, 0.3591], ["O", 0.7085, 0.1965, 0.7478], ["Zn", 0.8086, 0.9549, 0.7034], ["O", 0.8325, 0.4234, 0.3968], ["O", 0.8382, 0.6382, 0.8922], ["O", 0.4931, 0.7257, 0.3141], ["O", 0.2748, 0.6086, 0.2121], ["O", 0.3019, 0.6649, 0.6124], ["O", 0.0953, 0.5628, 0.511], ["Sr", 0.9651, 0.2594, 0.7362], ["Sr", 0.0245, 0.4345, 0.1959], ["N", 0.8757, 0.0848, 0.6478], ["Sr", 0.5248, 0.1141, 0.5488], ["O", 0.3702, 0.8124, 0.4236], ["Sr", 0.3701, 0.4786, 0.5889], ["Zn", 0.6547, 0.6219, 0.6645], ["Sr", 0.1489, 0.3873, 0.4778], ["Sr", 0.5687, 0.3096, 0.7673], ["O", 0.6732, 0.0792, 0.3502], ["O", 0.6658, 0.3466, 0.2899], ["N", 0.825, 0.7105, 0.3144], ["O", 0.9767, 0.6187, 0.2206], ["Sr", 0.673, 0.7488, 0.5117], ["Sr", 0.9098, 0.5293, 0.3041], ["H", 0.144, 0.0192, 0.2064], ["H", 0.8204, 0.0117, 0.2069], ["H", 0.4332, 0.0411, 0.24], ["H", 0.2296, 0.054, 0.2559], ["H", 0.2984, 0.4841, 0.9172], ["H", 0.9747, 0.2572, 0.872], ["H", 0.1294, 0.6358, 0.903], ["H", 0.8824, 0.6556, 0.9235]]}, "definitions": "The barrier for holes is the channel's valence edge less the insulator's, and that for electrons is the insulator's conduction edge less the channel's. By our own rule, the glass's valence edge passes over one filled level for every 20 anions, which in oxides usually puts it 0.2 to 0.7 eV under the highest, and with nitrogen can put it further. Its conduction edge passes over up to as many empty levels that are spread over fewer than ten atoms.", "notes_on_the_results": {"why_null": "Most of this design's stacks have no gap, so charge can cross their interfaces and pin the line-up. The mean barriers are left null, as are those of each stack with no gap."}, "run_times": ["r²SCAN and HSE06 on the channel in our DFT code, 2 runs (3 to 12 atoms): 22 to 28 s each on 16 vCPUs (AMD EPYC, Intel Xeon).", "melt, quench and vibrations of the glass with PET-MAD, 6 runs (104 atoms): 2,010 to 2,328 s each on 4 vCPUs (AMD EPYC).", "r²SCAN relaxation of the glass in our DFT code, 6 runs (104 atoms): 210 to 1,118 s each on 16 vCPUs (AMD EPYC, Intel Xeon).", "levels of the glass in our DFT code, once with HSE06 and twice with dielectric-dependent PBE0, 6 runs (104 atoms): 412 to 640 s each on 16 vCPUs (AMD EPYC, Intel Xeon).", "melt and quench of the film with PET-MAD, 16 runs (127 atoms): 1,657 to 3,925 s each on 4 vCPUs (AMD EPYC).", "relaxation of the sheet on the film with PET-MAD and D3, 16 runs (163 atoms): 245 to 634 s each on 4 vCPUs (AMD EPYC).", "r²SCAN+rVV10 relaxation of the stack in our DFT code, 16 runs (163 atoms): 104 to 286 s each on 16 vCPUs (AMD EPYC, Intel Xeon)."]}